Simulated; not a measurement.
{"formula": "Tl4GaBr5", "space_group": "I4/mmm", "property": "effective masses", "method": {"name": "r²SCAN+rVV10 without spin–orbit coupling or phonons, as the bare bands' conductivity masses, averaged over each edge's carriers at 300 K", "program": "The DFT code and BoltzTraP2 26.3.1", "known_error": "Without spin–orbit coupling, masses in compounds of Tl, Pb, Bi, Po or At can be far off, and in our tests on two lead chalcogenides were about four times the measured ones or more."}, "notes": ["A carrier's mass is the harmonic mean over directions.", "The distance to the next band is the least at one k-point, among the states within 0.1 eV of the edge.", "Spin–orbit coupling on its heavy atoms can change the masses markedly.", "Coordinates of k are in the reciprocal axes of the conventional cell.", "The remaining notes are on the crystal's structure and ground state.", "Without spin–orbit coupling, the gap in r²SCAN+rVV10 of a halide of Tl or Pb is typically about 10% too narrow.", "With spin–orbit coupling a gap in r²SCAN+rVV10 is usually too narrow, so it needn't be nearer the real one than the gap without."], "structure": {"cell": {"a": 4.618, "c": 32.59}, "sites": [["Tl", "4e", 0, 0, 0.1974], ["Tl", "4e", 0, 0, 0.4008], ["Ga", "2a", 0, 0, 0], ["Br", "2b", 0, 0, 0.5], ["Br", "4e", 0, 0, 0.0939], ["Br", "4e", 0, 0, 0.2971]], "relaxed_in": "r²SCAN+rVV10", "starting_structure": "a calculated one from the Alexandria database"}, "values": {"electron_mass_mₑ": 0.4, "electron_masses_by_direction_mₑ": {"in the ab plane": 0.37, "along c": 0.46}, "electron_density_of_states_mass_mₑ": 0.92, "effective_density_of_conduction_states_at_300_K_per_cm3": 2.2e+19, "conduction_bottom_at": "zone-boundary point k = (0.5, 0, 0.5)", "distance_to_the_next_conduction_band_eV": 0.05, "hole_mass_mₑ": 0.61, "hole_masses_by_direction_mₑ": {"in the ab plane": 0.43, "along c": 3.3}, "hole_density_of_states_mass_mₑ": 1.3, "effective_density_of_valence_states_at_300_K_per_cm3": 3.9e+19, "valence_top_at": "zone-boundary point k = (0.5, 0, 0.5)", "distance_to_the_next_valence_band_eV": 0.24}, "ground_state": {"method": "r²SCAN+rVV10", "program": "dft", "energy_above_hull_meV_per_atom": 80, "magnetic_order": "none"}, "run_times": {"this_property": ["r²SCAN+rVV10 single point with band energies, 2 runs (10 atoms, 25 k-points): 10 s (bands at 30 k-points) and 19 s (bands at 41 k-points) on 4 vCPUs.", "r²SCAN+rVV10 single point with band energies, 4 runs (10 atoms, 25 k-points): from 8 s (bands at 70 k-points) to 31 s (bands at 320 k-points) on 16 vCPUs, summing to 59 s.", "BoltzTraP2, band interpolation and Boltzmann transport (10 atoms, 6 bands, 218 irreducible k-points): 14 s on 4 vCPUs (AMD EPYC).", "Together these used 19 vCPU-minutes."]}}